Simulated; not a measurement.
{"formula": "Ta3Mo2Rh", "space_group": "Cmmm", "property": "optical response and colour of a metal", "method": {"name": "r²SCAN", "program": "dft", "known_error": "In our tests on 21 metals, its reflectance near 633 nm missed the measured one by 4 percentage points in the median, but by 19 to 28 in copper, TiN and AuAl₂, and in an earlier test by 38 in VN."}, "notes": ["The spectrum is that of independent particles, without local fields or spin–orbit coupling. The free electrons' damping isn't calculated, but taken as 0.1 eV. The transitions between bands are smeared by 0.1 eV, and their lifetimes, which would smooth peaks and dips, are left out.", "A reflectance is a flat surface's at normal incidence, and the colour is that of its mirror reflection in daylight. They and ε are means over polarisations. The film is free-standing and has that mean ε, and the sunlight is AM1.5G. The sphere is far smaller than the wavelength, and a value for a range is a mean over photon energy.", "The lowest plasmon is taken as the first energy at which ε₁ rises through zero with an ε₂ under 2, or under 5 if that zero is sharp. The strongest peak of energy loss can lie far higher. Over 8 eV ε₁ often grazes zero, so the plasmon can be many eV wide, and another zero could have counted. Its energy hasn't been tested against measurement."], "values": {"unscreened_plasma_energy_of_free_electrons_eV": 4.57, "least_unscreened_plasma_energy_over_polarisations_eV": 4.34, "polarisation_of_plasmon_and_onset": "none, as they are those of the mean ε", "lowest_plasmon_eV": 15.51, "interband_onset_eV": null, "reflectance_percent": {"450 nm": 59, "550 nm": 65, "633 nm": 63, "650 nm": 63}, "permittivity_at_633_nm": {"ε1": 1.7, "ε2": 39}, "interband_ε2": {"0.5 eV": 64, "0.75 eV": 46, "1 eV": 43, "1.25 eV": 42, "1.5 eV": 41, "2 eV": 38, "3 eV": 17, "5 eV": 16}, "colour_CIELAB": {"L*": 84, "a*": -3, "b*": 5, "C*": 6}, "sunlight_absorbed_by_an_opaque_piece_percent": 37, "daylight_through_a_10_nm_film_percent": 11, "width_of_hyperbolic_range_eV": 0.0, "absorption_of_a_small_sphere_in_water_um2_per_um3": {"400 to 700 nm": 10, "700 to 1350 nm": 3.1}, "mean_interband_ε2_from_800_to_2500_nm": 45}, "structure": {"cell": {"a": 4.514, "b": 13.487, "c": 3.223}, "sites": [["Ta", "2a", 0, 0, 0], ["Ta", "4i", 0, 0.3309, 0], ["Mo", "4j", 0, 0.1637, 0.5], ["Rh", "2c", 0.5, 0, 0.5]], "relaxed_in": "r²SCAN", "starting_structure": "a guess, made by putting other elements into another crystal's structure, and relaxing or resizing it with learned potentials"}, "ground_state": {"method": "r²SCAN", "program": "dft", "energy_above_hull_meV_per_atom": 0, "magnetic_order": "none"}, "notes_on_the_results": {"notes": ["The free electrons' plasma energy is 4.57 eV (4.6 along a, 4.3 along b and 4.7 along c). The mean ε₁ first rises through zero at 0.81 eV, but with an ε₂ of 48 that is too damped to count as a plasmon. The lowest zero that is sharp, or has little loss, is the plasmon at 15.51 eV.", "The mean ε₂ of the transitions between bands is already over 1 at 0.3 eV, the lowest energy that is looked at, so no onset is given. A clear window, in which it stays under 1 just above the plasmon, is looked for only where the plasmon lies under 5 eV.", "At 633 nm, by axis, ε is 3.0 + 42i along a, −1.1 + 39i along b and 3.1 + 37i along c. Depending on the polarisation, it reflects 64% along a, 64% along b and 62% along c, a contrast of 2 points.", "The absorption of a small sphere of it in water has no strong, clear peak between 0.5 and 5 eV, but rises to 34 μm² per μm³ by 5 eV. The sphere's plasmon needs ε₁ near −3.5 and a small ε₂.", "From 2.99 eV to 3.58 eV, ε₁ is negative for one polarisation and positive for another, and that is the widest of several such stretches. But to count as hyperbolic it has to be larger in size than ε₂ in both, and no such range is 0.05 eV wide. Within that stretch it comes nearest at 3.14 eV, where ε is 2.4 + 15i along a, 2.0 + 18i along b and −2.7 + 17i along c."]}, "run_times": {"this_property": ["r²SCAN single point with independent-particle optics (6 atoms, 660 k-points, 330-point k-mesh for the optics, 104 bands, k·p interpolation between the k-points): 79 s on 4 vCPUs (AMD EPYC)."]}}